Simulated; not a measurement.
{"molecule": "B(GeH3)Cl2", "what": "The cross section and rate for the ionisation of dichloro(germyl)borane by electrons, with its polarisability, in the gas", "formula": "H3BCl2Ge", "ligands": {"GeH3": "germyl"}, "about": "Each species is calculated as one molecule in vacuum, in its lowest form found. Molecules are chosen to fill series, and some have never been made.", "series": ["The ions of M(GeH3)Cl2, in the gas", "The ions of BCl2X, in the gas"], "method": {"structure": "The lowest form found of the neutral, a singlet, from starts that the learned potential OrbMol-v2 proposed. It was relaxed in ωB97X-D3(BJ), in PySCF.", "cross_section": "The binary-encounter-Bethe (BEB) model of Kim and Rudd (Phys. Rev. A 50, 3954), a formula with no fitted constant, on the binding and kinetic energies of Hartree–Fock orbitals from PySCF 2.15.1. Those are in def2-TZVP. The level with the largest share (96%) of the orbital that ωB97X-D3(BJ)'s ion lacks is moved to ωB97M-V's vertical ionisation energy, as is any that lies above that, and the others keep Hartree–Fock's energies, which are often too deep. The rates depend strongly on those levels, so they're rougher than the peak. It's the total over all the ions that a collision gives, but leaves out excitation followed by autoionisation. Orbitals of like energies are listed together. Atoms beyond Ne have that basis uncontracted, and SBKJC core potentials, after Huo and Kim (Chem. Phys. Lett. 319, 576). Ionisation from those cores is left out.", "on_G₀W₀'s_levels": "The same sum, on ωB97X-D3(BJ)'s orbitals in that basis, with their binding energies from PySCF's G₀W₀ (density-fitted, by analytic continuation), and with no level moved. Each estimates a band of the photoelectron spectrum, without spin–orbit coupling, though beyond about 20 eV a real band often breaks up into satellites. Levels that DFT puts deeper than 40 eV only keep DFT's energies, and are marked so. A level's make-up is Löwdin's, in the free atoms' orbitals.", "dipole_and_polarisability": "ωB97M-V without its VV10 term, in PySCF, with all electrons in x2c-TZVPPall and diffuse functions. The polarisability is the electronic part alone, from the dipole in small static fields."}, "checks_against_measurements": ["On 13 measured peak cross sections of main-group molecules (etchants, CO2 and halides of Si, Ga, Ge and Sn), BEB on Hartree–Fock's levels is off by a mean of 1.54 Å² (20.6%), and it misses the limits that were set beforehand (20% in values, 50% in their differences, and 85% of those with the right sign). Its mean signed error is -9.8%, and its largest is 3.71 Å². Its differences between related molecules are 38% off, and 10 of the 11 that are clearly not zero have the right sign. On those 13, BEB on G₀W₀'s levels is off by 22.7%, and misses the limits too. On 7 more (alcohols, oxides of nitrogen and C2H2), which are too few to judge, the two are off by 12.5% and 20.6%, or 16.1% and 19.5% with a rough value for SiMe4.", "The rates, and the cross sections away from the peak, aren't checked.", "On 240 measured photoelectron bands up to 20 eV, of 50 small closed-shell molecules with no metal (matched in order), G₀W₀ is off by a mean of 0.24 eV (1.6%) and at most 1.0 eV, which passes the limit of 3% that was set beforehand. On 58 measured first bands of closed shells, many with heavy atoms, G₀W₀ is off by a mean of 0.15 eV (1.3%) and at most 0.5 eV, which passes the limit of 3% that was set beforehand. Radicals' aren't checked.", "On 16 measured polarisabilities (of hydrides, halides, three metallocenes and OsO4), ωB97M-V is off by a mean of 0.31 Å³ (3.6%), which passes the limit of 6% that was set beforehand, as do its trends. It had no case like this one, so this counts as unchecked."], "vertical_ionisation_energy_eV": {"ωB97M-V": 10.43, "PBE0-D3(BJ)": 10.24, "r²SCAN-D4": 10.09, "B2GP-PLYP-D3(BJ)": 10.39, "CCSD(T)": 10.53}, "Hartree–Fock_orbitals_[binding_eV,kinetic_eV,electrons]": [[11.2, 22.6, 2, "moved to the ionisation energy"], [12.5, 22.9, 2], [12.9, 19.0, 4], [13.1, 16.8, 2], [14.4, 20.2, 2], [14.9, 20.0, 2], [15.9, 24.7, 2], [18.3, 24.1, 2], [21.0, 11.9, 2], [30.2, 15.6, 2], [31.4, 15.7, 2], [210.1, 296.9, 2]], "BEB_cross_section_Å²": {"12 eV": 0.23, "15 eV": 1.49, "20 eV": 4.54, "30 eV": 8.67, "50 eV": 11.7, "70 eV": 12.1, "100 eV": 11.5, "200 eV": 8.74, "500 eV": 4.95, "1000 eV": 2.96}, "its_peak": {"eV": 67, "Å²": 12.1}, "BEB_rate_coefficient_for_Maxwellian_electrons_m³_per_s": {"kT = 2 eV": {"value": 2.1e-16, "with_the_methods'_highest_and_lowest_ionisation_energies": [2.1e-16, 2.4e-16]}, "kT = 3 eV": {"value": 2.1e-15, "with_the_methods'_highest_and_lowest_ionisation_energies": [2.1e-15, 2.2e-15]}, "kT = 5 eV": {"value": 1.5e-14, "with_the_methods'_highest_and_lowest_ionisation_energies": [1.5e-14, 1.6e-14]}, "kT = 10 eV": {"value": 8.5e-14, "with_the_methods'_highest_and_lowest_ionisation_energies": [8.4e-14, 8.7e-14]}}, "on_G₀W₀'s_levels": {"G₀W₀_levels_[binding_eV,kinetic_eV,electrons,make-up]": [[10.7, 22.8, 2, "45% Cl 3p, 26% Ge 4p"], [11.9, 23.8, 2, "81% Cl 3p"], [12.3, 22.6, 2, "84% Cl 3p"], [12.5, 16.2, 4, "44% H 1s, 32% Ge 4p"], [13.8, 20.1, 4, "66% Cl 3p"], [15.0, 24.8, 2, "77% Cl 3p"], [17.0, 25.0, 2, "56% Cl 3p"], [19.0, 11.5, 2, "45% Ge 4s, 26% H 1s"], [25.6, 15.8, 2, "79% Cl 3s, 21% B 2p"], [26.6, 15.9, 2, "73% Cl 3s"], [189.4, 296.5, 2, "100% B 1s", "DFT's"]], "BEB_cross_section_Å²": {"12 eV": 0.195, "15 eV": 1.88, "20 eV": 5.28, "30 eV": 9.76, "50 eV": 12.9, "70 eV": 13.2, "100 eV": 12.5, "200 eV": 9.41, "500 eV": 5.3, "1000 eV": 3.15}, "its_peak": {"eV": 65, "Å²": 13.2}, "BEB_rate_coefficient_for_Maxwellian_electrons_m³_per_s": {"kT = 2 eV": 2.5e-16, "kT = 3 eV": 2.5e-15, "kT = 5 eV": 1.8e-14, "kT = 10 eV": 9.6e-14}, "agreement": "Its first level, at 10.67 eV, is 2% above ωB97M-V's vertical ionisation energy. Its peak is 9% above that on Hartree–Fock's levels, and its rate at kT = 3 eV is 18% above theirs."}, "in_ωB97M-V": {"dipole_moment_D": 0.35, "mean_polarisability_Å³": 11.3}, "atoms_in_ωB97X-D3(BJ)_Å": "B 0.000 0.000 0.000; Ge 0.791 -0.744 -1.752; H -0.316 -1.362 -2.614; H 1.422 0.418 -2.531; H 1.870 -1.794 -1.469; Cl -1.532 0.833 -0.012; Cl 0.851 -0.155 1.513", "run_times": ["ωB97X-D3(BJ) relaxations of a neutral species, with its vibrations, and its single points in four functionals and with spin–orbit coupling, and its ions at that structure, its Hartree–Fock orbitals and its dipole in small fields, in PySCF (7 atoms): 473 s on 4 vCPUs (AMD EPYC).", "ωB97X-D3(BJ) single points of a neutral and its cation, with the neutral's Hartree–Fock orbitals and G0W0 levels, in PySCF (7 atoms): 56 s on 4 vCPUs (AMD EPYC)."]}